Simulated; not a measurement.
{"formula": "ZnGaPS", "space_group": "R3m", "property": "effective masses", "method": {"name": "r²SCAN without spin–orbit coupling or phonons, as the bare bands' conductivity masses, averaged over each edge's carriers at 300 K", "program": "The DFT code and BoltzTraP2 26.3.1", "known_error": "In our tests against HSE06 with spin–orbit coupling, r²SCAN's mean masses were 8% off for the electrons of 12 semiconductors and 13% off for the holes of nine, which were mostly too light."}, "notes": ["A carrier's mass is the harmonic mean over directions.", "The distance to the next band is the least at one k-point, among the states within 0.1 eV of the edge.", "Spin–orbit coupling splits a degenerate valence top, and can make the holes' density-of-states mass lighter.", "Coordinates of k are in the reciprocal axes of the conventional cell.", "The remaining notes are on the crystal's structure and ground state.", "The gap in r²SCAN is typically 20 to 30% too narrow, by our tests."], "structure": {"cell": {"a": 3.834, "c": 18.833}, "sites": [["Zn", "3a", 0, 0, 0], ["Ga", "3a", 0, 0, 0.4972], ["P", "3a", 0, 0, 0.1242], ["S", "3a", 0, 0, 0.6218]], "relaxed_in": "r²SCAN", "starting_structure": "a calculated one from the Materials Project"}, "values": {"electron_mass_mₑ": 0.36, "electron_masses_by_direction_mₑ": {"in the ab plane": 0.43, "along c": 0.28}, "electron_density_of_states_mass_mₑ": 0.77, "effective_density_of_conduction_states_at_300_K_per_cm3": 1.7e+19, "conduction_bottom_at": "zone-boundary point k = (0, 0.5, 1)", "distance_to_the_next_conduction_band_eV": 0.29, "hole_mass_mₑ": 0.45, "hole_masses_by_direction_mₑ": {"in the ab plane": 0.33, "along c": 1.8}, "hole_density_of_states_mass_mₑ": 1.1, "effective_density_of_valence_states_at_300_K_per_cm3": 2.9e+19, "valence_top_at": "Γ", "distance_to_the_next_valence_band_eV": 0.0}, "ground_state": {"method": "r²SCAN", "program": "dft", "energy_above_hull_meV_per_atom": 25, "magnetic_order": "none"}, "notes_on_the_results": {"notes": ["Two bands meet at the valence top."]}, "run_times": {"this_property": ["r²SCAN single point with band energies, 5 runs (4 atoms, 108 k-points): from 5 s (bands at 98 k-points) to 22 s (bands at 293 k-points) on 4 vCPUs, summing to 70 s.", "BoltzTraP2, band interpolation and Boltzmann transport (4 atoms, 5 bands, 604 irreducible k-points): 10 s on 4 vCPUs (AMD EPYC).", "Together these used 5.3 vCPU-minutes."]}}